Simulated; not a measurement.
{"step": "Rh(CH2CHCHCH2)(Cp)* → Rh(Cp)* + CH2CHCHCH2*", "covered_by": "(Cp)*, 3 in the cell, or 1.7 a nm²", "abbreviations": {"Cp": "cyclopentadienyl, C5H5"}, "face": "Rh(211)", "about": "Part of a network of reactions for the thermal atomic layer deposition of Rh on itself. The slab was cut from the crystal at rev-vdW-DF2's lattice (a = 3.811 Å), and is 8.4 Å thick, with its lowest 50% of atoms held. It has (111) terraces three atoms wide, between (100) steps. In rev-vdW-DF2's tests of this slab with Cl, CO and an adatom, a finer k-mesh than the energies' moved an energy of adsorption by up to 0.02 eV (1.3%), a wider cell (where the site was the same) by 0.006 eV (0.4%), and more held layers by 0.03 eV (1.7%), where the percentages are of those energies' mean size. The clean slab has no moment in rev-vdW-DF2, but r²SCAN+rVV10 has a magnetic state that is 2 meV an atom lower, which isn't used.", "method": "Plane-wave PAW DFT in our DFT code. rev-vdW-DF2 made the structures and vibrations, from starts that learned potentials proposed, and r²SCAN+rVV10, optB88-vdW and RPBE are single points on those structures. optB88-vdW is close kin to rev-vdW-DF2, so their agreement shows little. RPBE has no dispersion, so it binds large fragments too weakly, to the slab and to each other. A star marks what is adsorbed. Energies are electronic, with no zero-point energy unless they say so. PET-MAD ran with D3 dispersion. The slab is Rh120, with its lowest 60 atoms held, in a cell of 1.78 nm² by 25 Å, with a dipole correction. Its k-mesh is 2×2 shifted for structures and 2×2 shifted for energies, which are extrapolated from a Gaussian smearing of 0.2 eV. Each energy had a search for lower electronic states. rev-vdW-DF2's also tested for a magnet, and the other methods have spin only where it found one. In a bond or a structure the slab's atoms are marked (s) and the layer's (l), and z is from the slab's highest atom under the layer alone. Atoms count as bonded within 1.22 times the sum of their covalent radii plus 0.1 Å, and hollows of different stacking aren't told apart. Wavenumbers are with the slab held still, so by the reduced mass the stretch of a bond to one of its atoms is too low, by up to about half where that atom is much the lighter. The layer is held still too, so the stretch of a heavy atom's bond to one of its light atoms can be several times too low. The layer's copies are spectators, and whatever the equation names is added to them. Every structure has that same count, which stay whole on the slab but are arranged anew, and its energy is taken against the layer alone, as its own search arranged it, which needn't be the lowest way. What is added can squeeze the spectators into the rest of a small cell, which can cost more than on a wide face at this coverage. Only a metal atom that is added, bare or in a complex, may bond to spectators, and not if one of its ligands is their like. Any other bond to one counts as another species, and so as another step. Whether such a layer would form, or last at a process's temperature, isn't tested here. Each reactant and product is at its lowest found, in a cell of its own with the whole layer. But Rh(CH2CHCHCH2)(Cp)* was sought by landing the free molecule, so a lower form may lie behind a barrier. A path may pass through such a form, and the values still count from the given one.", "the_layer_alone_in_rev-vdW-DF2": {"copies_by_their_bonds": {"C to 1 Rh (×5)": 3}}, "search": "The learned potential PET-MAD began 32 scans, tried tops in 144 further arrangements of the spectators, and refined the lowest. DFT tried 2 of its lowest paths, and a lower one may exist. Moves between sites, of the spectators too, are taken to be faster than the step.", "known_errors": ["Against 15 barriers of small molecules on Ru, Rh, Ir and NiAl, derived from measurements (three are those of functionals that match molecular beams, one of them RPBE), the mean absolute error was 0.41 eV (46% of the mean size) in rev-vdW-DF2, 0.50 (55%) in r²SCAN+rVV10, 0.35 (39%) in optB88-vdW and 0.16 (18%) in RPBE. On average rev-vdW-DF2 put the 7 from the gas 0.56 eV (77%) too low, the 5 splittings on the surface 0.29 eV (31%) too low and the 3 recombinations 0.28 eV (22%) too high. In rev-vdW-DF2, 29 differences between them of over 0.2 eV (0.87 on average) were 58% off, and 86% had the right sign. So rev-vdW-DF2 missed our pass mark (0.2 eV and 25%, with differences under 50% off and 85% right in sign). RPBE met it. Trends between faces are barely tested. No measured case had a halogen, a precursor or a large ligand, or was on Mo or a silicide.", "In all 26 whole reactions that were checked against tabulated enthalpies (of metal halides, carbonyls and RuO₄), all four methods put the way from the gaseous precursor to the film too far uphill, by a mean 1.6 to 1.9 eV a molecule (47% to 57% of the mean size). Their spread doesn't show this error, and how it's shared among the steps is unknown.", "That check is of clean faces. Among spectators only two values were checked, water's binding among O on Ru and CO's barrier to burning among O on Rh (with 0.44 of a layer, against the measured 0.5), and the mean absolute error was 0.18 eV (20% of the mean size) in rev-vdW-DF2, 0.33 (37%) in r²SCAN+rVV10, 0.18 (21%) in optB88-vdW and 0.27 (30%) in RPBE. These are too few for a pass.", "A lower arrangement may exist. A fragment that is no step's reactant has seldom had such a start.", "Of 161 random states and tops on covered faces, a search twice as long from another seed found one lower by over 0.1 eV for 29 (18%), by 1.12 eV at most, and only a higher one for 25. It found one for 1 of the 2 that had none.", "In 14 random cases with no spin in the narrower cells, VASP's r²SCAN+rVV10 gave the saddles' heights over their two ends within 0.008 eV of this program's on average (1.0% of their mean size), and 0.04 eV at worst."], "outcome": "The top is a saddle that was converged on DFT's forces, with a negative curvature along its mode. DFT relaxations from its two sides gave the structures before and after it. Those could stop at 0.05 eV/Å, so either may be a shelf and no true minimum.", "top_above_the_reactants_eV": {"covered": {"rev-vdW-DF2": 0.31, "r²SCAN+rVV10": 0.36, "optB88-vdW": 0.39, "RPBE": 0.41, "range": "0.10 eV, 27% of their mean size (0.08 eV without RPBE)"}, "clean": {"rev-vdW-DF2": 0.08, "r²SCAN+rVV10": 0.08, "optB88-vdW": 0.09, "RPBE": 0.06}}, "top_above_the_free_molecule_eV": {"covered": {"rev-vdW-DF2": -2.42, "r²SCAN+rVV10": -2.97, "optB88-vdW": -2.33, "RPBE": 0.92, "range": "3.89 eV, 180% of their mean size (0.64 eV without RPBE)", "signs": "differ, but only by RPBE's"}, "clean": {"rev-vdW-DF2": -3.77, "r²SCAN+rVV10": -4.3, "optB88-vdW": -3.7, "RPBE": -1.2}}, "rise_of_the_top_from_the_clean_face_eV": {"rev-vdW-DF2": 1.34, "r²SCAN+rVV10": 1.33, "optB88-vdW": 1.37, "RPBE": 2.11, "range": "0.78 eV, 51% of their mean size (0.04 eV without RPBE)", "signs": "agree"}, "entrance": "PET-MAD pressed the molecule through the layer onto the slab and lifted it off in several ways, and DFT relaxed only the highest point of the lowest one or two, with the height of its centre held and springs that keep its bonds from stretching far, which can raise it. A point whose layer then moved by over 0.8 Å is passed over, so the easiest way in may be lower. It lay 5.1 Å from the slab, and at -0.33 eV against the free molecule in rev-vdW-DF2. So no clear barrier over the gas was seen, but the potential may hide one further in.", "rates": {"about": "By transition-state theory, at kT/h over the highest in free energy of the top and the two sides, with no tunnelling, diffusion or count of equivalent paths. Where two fragments meet, a constant is per site, and is to be multiplied by both coverages. The adsorbate's atoms vibrate harmonically on a rigid slab, with imaginary modes and those under 50 cm⁻¹ raised to that, which understates the entropy of what is loosely bound. They leave out the layer's own vibrations and the entropy of its arrangements. The products apart have no energy here, so no rise to them is counted.", "°C": [200, 300, 400], "forward": {"rev-vdW-DF2_zero_point_change_to_the_top_eV": -0.04, "rev-vdW-DF2_prefactor_over_the_top_at_300_°C_per_s": "5.1e+12", "log10_rate_constant_per_s": {"rev-vdW-DF2": [9.7, 10.3, 10.7], "r²SCAN+rVV10": [9.2, 9.9, 10.3], "optB88-vdW": [8.9, 9.6, 10.1], "RPBE": [8.7, 9.4, 10.0], "range": [1.0, 0.9, 0.7], "range_without_RPBE": [0.8, 0.7, 0.6]}}, "from_the_gas": {"about": "Of an ideal gas that is trapped at every collision, and then either leaves or takes this step, on 15 sites a nm². It assumes a free way to where the path begins, which may be a ready hole in the layer, so the real chance may be orders of magnitude lower.", "collisions_per_site_and_s_at_10_Pa": [5400.0, 4900.0, 4500.0], "log10_chance_per_collision_if_the_way_in_is_free": {"rev-vdW-DF2": [0.0, 0.0, 0.0], "r²SCAN+rVV10": [0.0, 0.0, 0.0], "optB88-vdW": [0.0, 0.0, 0.0], "RPBE": [-14.8, -13.2, -11.9], "range": [14.8, 13.2, 11.9], "range_without_RPBE": [0.0, 0.0, 0.0]}}}, "in_rev-vdW-DF2": {"apart": {"Rh(CH2CHCHCH2)(Cp)*": "Rh to 5 Rh; C to 1 Rh (×4); C to 2 Rh"}, "along_the_path": {"before": {"eV_against_the_top_on_the_structures_mesh": -0.28, "parting_Rh1–C9_Å": 2.15, "bonded": "Rh to 5 Rh; C to 1 Rh (×7)"}, "top": {"eV_against_the_top_on_the_structures_mesh": 0.0, "parting_Rh1–C9_Å": 2.4, "bonded": "Rh to 5 Rh; C to 1 Rh (×7)"}, "after": {"eV_against_the_top_on_the_structures_mesh": -0.7, "parting_Rh1–C9_Å": 3.34, "bonded": "Rh to 5 Rh; C to 2 Rh; C to 1 Rh (×7)"}}, "at_the_top": {"bonds_to_the_slab_Å": {"Rh1–Rh(s)": [2.57, 2.61, 2.63, 2.69, 2.78], "C2–Rh(s)": [2.16], "C5–Rh(s)": [2.35], "C7–Rh(s)": [2.21], "C12–Rh(s)": [2.19], "C14–Rh(s)": [2.18], "C16–Rh(s)": [2.19], "C20–Rh(s)": [2.21]}, "own_bonds_Å": {"C2–C5": 1.43, "C5–C7": 1.44, "Rh1–C9": 2.4, "C7–C9": 1.43, "C12–C14": 1.48, "C14–C16": 1.44, "Rh1–C18": 2.15, "C16–C18": 1.46, "C12–C20": 1.44, "C18–C20": 1.47}, "bader_charge_e": -0.38, "bader_charges_e": {"Rh1": 0.15, "C2": -0.08, "C5": -0.11, "C7": -0.08, "C9": -0.15, "C12": -0.09, "C14": -0.09, "C16": -0.09, "C18": -0.11, "C20": -0.1}, "work_function_eV": {"the_layer_alone": 4.18, "with_it": 3.85}, "wavenumbers_cm-1": "316i 75 103 128 133 136 159 163 177 179 251 276 312 345 359 379 403 443 557 570 585 696 743 755 758 763 767 772 804 853 867 877 907 923 956 959 983 1019 1027 1031 1035 1161 1201 1225 1269 1285 1315 1339 1346 1360 1423 1434 2819 2890 2966 2974 3009 3044 3055 3073 3082 3093 3124", "to_the_nearest_spectators_Å": ["H17–H(l) 2.16", "C2–C(l) 2.71", "Rh1–C(l) 3.81"], "structure_Å": "Rh1 0.00 0.00 0.73; C2 2.25 4.78 1.92; H3 2.38 5.79 2.32; H4 2.62 4.00 2.60; C5 0.98 4.50 1.32; H6 0.24 5.33 1.23; C7 0.38 3.19 1.26; H8 -0.71 3.18 1.11; C9 0.95 1.96 1.73; H10 0.30 1.37 2.39; H11 2.00 1.95 2.04; C12 -3.42 -0.08 1.89; H13 -4.42 0.31 2.03; C14 -3.12 -1.53 1.87; H15 -3.90 -2.29 1.97; C16 -1.75 -1.71 2.25; H17 -1.34 -2.62 2.68; C18 -1.15 -0.40 2.50; H19 -0.42 -0.29 3.31; C20 -2.22 0.60 2.29; H21 -2.19 1.60 2.72; Rh(s) -0.30 1.21 -1.52; Rh(s) 0.29 -1.45 -1.44; Rh(s) 2.12 0.32 -0.76; Rh(s) -2.50 0.77 0.10; Rh(s) -1.93 -1.89 0.08; Rh(s) 3.40 4.70 0.10; Rh(s) 1.01 5.62 -0.75; Rh(s) 1.46 2.95 -0.65; H(l) 0.26 -3.91 2.02; C(l) 4.89 4.30 1.53; C(l) 2.91 -2.30 1.57"}}, "notes": ["In RPBE the reactant lies above the free molecule at this structure, so barriers and rates from that state mean little there."], "run_times": ["a search for a fragment's layers with the learned potential PET-MAD (220 atoms): 8,551 s on 16 vCPUs (AMD EPYC).", "anneals by molecular dynamics, and relaxations with a learned potential, and not DFT (150 atoms): 144 s on one shared H100.", "relaxations with a learned potential, and not DFT (150 atoms): 2 s on one shared H100.", "rev-vdW-DF2 relaxation of a slab in our DFT code, 5 runs (150 atoms): 359 to 1,028 s each on 16 vCPUs (AMD EPYC).", "rev-vdW-DF2 single point on a slab in our DFT code, with a search for lower electronic states, 4 runs (150 to 171 atoms): 117 to 568 s each on 16 vCPUs (AMD EPYC, Intel Xeon).", "a search for a fragment's poses with the learned potential PET-MAD (141 atoms): 1,648 s on 16 vCPUs (AMD EPYC).", "a search for a step's saddles with the learned potential PET-MAD, 2 runs (141 to 171 atoms): 4,915 to 5,346 s each on 16 vCPUs (Intel Xeon).", "a search for a fragment's poses among spectators with the learned potential PET-MAD (171 atoms): 3,059 s on 16 vCPUs (Intel Xeon).", "rev-vdW-DF2 search for a saddle and its ends in our DFT code, with the learned potential PET-MAD choosing the steps (171 atoms): 4,274 s on 16 vCPUs (Intel Xeon).", "r²SCAN+rVV10 single point on a slab in our DFT code, with a search for lower electronic states, 2 runs (150 to 171 atoms): 335 to 457 s each on 16 vCPUs (AMD EPYC, Intel Xeon).", "optB88-vdW single point on a slab in our DFT code, with a search for lower electronic states, 2 runs (150 to 171 atoms): 136 to 198 s each on 16 vCPUs (Intel Xeon).", "RPBE single point on a slab in our DFT code, with a search for lower electronic states, 2 runs (150 to 171 atoms): 78 to 96 s each on 16 vCPUs (AMD EPYC, Intel Xeon).", "rev-vdW-DF2 force constants of an adsorbate by finite differences in our DFT code, 4 runs (171 atoms): 1,751 to 2,154 s each on 16 vCPUs (AMD EPYC, Intel Xeon)."]}